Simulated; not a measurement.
{"formula": "ZrMnCoSi2", "space_group": "I-4m2", "property": "relaxed structure and formation energy", "method": {"name": "r²SCAN", "program": "dft", "known_error": "On magnetic metals in our tests, it missed measured formation enthalpies by 0.08 eV per atom and volumes by 2% on average. Its competing phases and elements may have used any of our builds. Put on one zero, their energies agreed within 0.13 meV per atom in nine of ten, but about one magnetic run in fifty ended in another state."}, "notes": ["A learned potential took the relaxation's first steps, and DFT finished it. No distortion of lower symmetry was looked for, except any that an order of spins or orbitals brings, so the crystal may be unstable against one.", "The hull is built from a list of measured and predicted phases of these elements, in the same method. Most of those were relaxed by a learned potential and then loosely by DFT, which in a few left the potential's cell as it was.", "In our tests the cohesive energies of 22 transition metals missed by 0.4 eV per atom on average, and a compound carries its elements' errors in proportion.", "The states at the Fermi level are averaged over about 0.1 eV.", "Our list of phases has no other structure of this formula, so none was compared.", "r²SCAN puts the magnetic metals Cr, Fe and Co too low in energy beside many of their compounds, so one that has been made can seem unstable, most of all where that element is among its competing phases. In our tests, the formation energies of CoSb, Co₂P, Zr₂Co, HfCo₂, FeGe, FeSi and Cr₃Si lay about 0.1 to 0.2 eV per atom above measured ones, but those of Pt's alloys with Cr or Fe (CrPt₃, FePt, FePt₃ and Fe₃Pt) lay about as far below.", "r²SCAN can give a metal moments that are too large, or that the real one lacks, and can choose the wrong order."], "values": {"formation_energy_eV_per_atom": -0.641, "energy_above_hull_meV_per_atom": 41, "cohesive_energy_eV_per_atom": 5.24, "band_gap_eV": 0.0, "states_at_fermi_level_per_eV_per_atom": 0.34, "unenhanced_sommerfeld_coefficient_mJ_per_K2_per_mol_of_atoms": 0.8, "density_g_per_cm3": 6.04, "volume_Å3_per_atom": 14.37, "magnetic_order": "ferromagnetic", "kind_of_order_is_decided_in_this_method": true, "net_moment_μB_per_formula_unit": 4.48, "dimensions_of_bonding": 3, "is_polar": false, "nearest_neighbours_Å": {"Si–Si": 2.32, "Co–Si": 2.34, "Mn–Si": 2.34, "Zr–Si": 2.89}, "neighbours": {"Zr": "8 Si at 2.89 Å, 4 Mn at 3.18 Å, 4 Co at 3.18 Å and 4 Zr at 3.74 Å", "Mn": "4 Si at 2.34 Å, 4 Co at 2.64 Å and 4 Zr at 3.18 Å [distorted cuboctahedron]", "Co": "4 Si at 2.34 Å, 4 Mn at 2.64 Å and 4 Zr at 3.18 Å [distorted cuboctahedron]", "Si": "1 Si at 2.32 Å, 2 Mn at 2.34 Å, 2 Co at 2.34 Å and 4 Zr at 2.89 Å"}, "shortest_distances_of_other_pairs_Å": {"Mn–Mn": 3.74, "Co–Co": 3.74}, "lowest_mixture_of_other_formulas": [{"formula": "ZrCo2Si2", "space_group": "I4/mmm", "share_of_atoms": 0.5, "formation_energy_eV_per_atom": -0.744, "structure_is_from": "the Materials Project"}, {"formula": "ZrMn2Si2", "space_group": "I4/mmm", "share_of_atoms": 0.5, "formation_energy_eV_per_atom": -0.619, "structure_is_by_analogy": true}], "energy_above_that_mixture_meV_per_atom": 41}, "structure": {"cell": {"a": 3.74, "c": 10.275}, "sites": [["Zr", "2a", 0, 0, 0], ["Mn", "2c", 0, 0.5, 0.25], ["Co", "2d", 0, 0.5, 0.75], ["Si", "4e", 0, 0, 0.3871]], "relaxed_in": "r²SCAN", "before_relaxation": {"source": "a calculated one from the Open Quantum Materials Database", "space_group": "I-4m2", "cell": {"a": 3.754, "c": 9.949}, "sites": [["Zr", "2a", 0, 0, 0], ["Mn", "2c", 0, 0.5, 0.25], ["Co", "2d", 0, 0.5, 0.75], ["Si", "4e", 0, 0, 0.3821]]}}, "notes_on_the_results": {"notes": ["The formation energy is relative to ω-Zr (lower in r²SCAN than its usual form), antiferromagnetic δ-Mn (lower in r²SCAN than its usual form), ferromagnetic fcc Co (lower in r²SCAN than its usual form) and diamond Si."]}, "run_times": {"relaxation_and_ground_state": ["The learned potential PET-OMat, first guess at the structure, which DFT may not use (5 atoms): 9 s on 4 vCPUs (AMD EPYC).", "r²SCAN single point, 9 runs (spin-polarised): from 4 s (5 atoms, 147 k-points) to 37 s (10 atoms, 588 k-points) on 4 vCPUs (AMD EPYC), summing to 2.2 min.", "r²SCAN single point, 8 runs (spin-polarised): from 13 s (10 atoms, 400 k-points, light settings) to 50 s (20 atoms, 196 k-points, light settings) on 16 vCPUs, summing to 3.8 min.", "r²SCAN relaxation (5 atoms, 576 k-points, spin-polarised, 6 steps): 15 s on 4 vCPUs (AMD EPYC).", "r²SCAN relaxation, 4 runs (spin-polarised, 6 steps): from 17 s (10 atoms, 288 k-points) to 53 s (20 atoms, 144 k-points) on 16 vCPUs, summing to 2.6 min.", "r²SCAN single point with band energies (5 atoms, 1,200 k-points, bands at 284 k-points, spin-polarised): 15 s on 16 vCPUs (Intel Xeon).", "Together these used 1.9 vCPU-hours."]}}